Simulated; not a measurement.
{"material": "CoSi₂ on Cd₂SeTe(001)", "family": "semiconductors under one contact", "design": {"semiconductor": "Cd2SeTe", "face": "(001)", "contact": "CoSi2"}, "name": "CoSi₂ on Cd₂SeTe(001)", "semiconductor": "Cd2SeTe", "semiconductor_face": "(001)", "contact": "CoSi2", "contact_structure": "fluorite type", "contact_space_group": "Fm-3m", "spin": "none, so any magnetic order is left out", "terminating_element": null, "segregated_element": null, "method": "Periodic cells of alternating semiconductor and contact, each with two interfaces and its own orientation of the contact, which takes the strain. The learned potential PET-MAD chose each cell's endings and arrangement. Our DFT code then relaxed all but the semiconductor's middle in r²SCAN (PAW, 480 eV). A barrier joins r²SCAN's Fermi level to the bulk's HSE06 band edges through the electrostatic potential in that middle, with spin–orbit coupling in the valence edge. It and the interface energy are means of the cell's two interfaces. The interface energy is against the bulk semiconductor and the strained contact, whose strain energy is the learned potential's, at the chemical potentials given, which are in the middle of any range that is left free, and against the pure element for any added atoms. That with no reservoir has each cell at the potentials that favour it least, of those that the two crystals allow with the difference between the two mixed elements held as given. A relaxation has settled once its forces are under 0.12 eV/Å and the next step promises under 0.03 eV, or once they are under 0.35 eV/Å and two steps have gained under 0.03 eV.", "check_against_measurements": {"summary": "The calculated electron barriers were compared with 84 published values, for cleanly laid metals and a few silicides on 16 semiconductors, and their difference between two semiconductors under one contact was 0.42 eV off (root mean square), or 0.38 eV without two partly finished cases. Diamond, SiC, GaN and ZnO were then set aside, as their barriers had been 0.6 to 1.2 eV off in separate checks of changing the contact, and on the other eleven it was 0.30 eV off, against 0.58 eV for predicting none, with barriers that were 0.16 eV too low on average, and nearly 0.4 eV on ZnS, ZnTe and CdTe. The difference between two contacts on one III–V crystal was worse than predicting none, and so was that between two nitrides or other such compounds on Si or Ge. On Ge, counting a later comparison, six of the seven contacts that were calculated under 0.35 eV measure 0.49 to 0.60. The ordered alloys, InAs, GaSb, AlSb, AlP, BP, BAs, BeTe, CdSe, the polar faces of CdS, compound contacts on any of these but Si and Ge, hole barriers, interface energies and the effect of changing the face are unchecked.", "properties": {"electron barrier": {"bar": "missed, with an error in a change of 0.42 eV, against a bar of 0.40 and 1.50 for predicting no change, once two partly finished cases are counted", "least_change_taken_as_resolved": "0.45 eV"}}, "failed": {"a barrier's change between two contacts on one III–V crystal": "an error in a change of 0.22 eV, against a bar of 0.40 and 0.17 for predicting no change", "a barrier's change between two nitrides or other such compounds on Si or Ge": "an error in a change of 0.36 eV, against a bar of 0.40 and 0.26 for predicting no change"}}, "notes": ["with one cell, the barrier is that of the arrangement found, and another search could give a different one", "every interface is clean and at 0 K; the search lets the outer 3 to 4 Å of each crystal mix, which for a reactive metal can take up most or all of the contact, as that may be only 11 Å thick", "the search is short and can miss the lowest arrangement, and the barriers have no image lowering or band bending", "the k-mesh is shifted to leave out the zone's centre, so states at a band's very edge aren't sampled; a negative barrier means that the Fermi level lies in the band, and its size is rough", "VASP supplied the band edges' small steps from the k-mesh to the true extrema, and the spin–orbit shift", "the two mixed elements' chemical potentials differ as the energies of formation of CdSe and CdTe do, or as nearly as the contact allows", "Cd₂SeTe is an ordered crystal, which stands for the alloy with equal parts", "a parent compound's calculated gap is 0.2 to 0.4 eV too narrow, so this crystal's is probably narrower than the real alloy's"], "caution": "Some of these results are doubtful; see the notes after them.", "electron_barrier_eV": 0.54, "hole_barrier_eV": 0.55, "hse06_band_gap_eV": 1.1, "interface_energy_J_per_m2": 1.29, "interface_energy_with_no_reservoir_J_per_m2": 1.51, "values_are": "means over the cells", "cells_without_a_result": 0, "barrier_standard_error_eV": 0.14, "barrier_standard_error_is": "from the 0.14 eV by which such a contact's cells usually scatter", "chemical_potentials_against_the_elements_eV": {"Cd": -0.55, "Se": -0.95, "Te": -0.55, "Co": -0.62, "Si": -0.31}, "cells": [{"contact_face": "(111)", "contact_strains_percent": [1.6, -2.2], "area_angstrom2": 60.8, "formula": "Cd27Co25Se15Si50Te15", "electron_barrier_eV": 0.54, "hole_barrier_eV": 0.55, "interface_energy_J_per_m2": 1.29, "rough_electron_barriers_at_the_semiconductors_upper_and_lower_faces_from_the_field_in_its_middle_eV": [0.42, 0.66], "k_mesh": [4, 4, 1], "largest_force_eV_per_angstrom": 0.075, "relaxation_settled": true, "thickest_mixed_layer_angstrom": 0.0, "contact_atoms": 75, "contact_atoms_over_3.6_angstrom_from_the_semiconductors": 54, "structure_from_the_learned_potential": {"lattice_angstrom": [[4.5, 4.501, 0.0], [-9.0, 4.501, 0.0], [-0.579, -0.557, 44.944]], "species": ["Si", "Si", "Si", "Si", "Si", "Si", "Si", "Si", "Si", "Si", "Co", "Co", "Co", "Co", "Co", "Si", "Si", "Si", "Si", "Si", "Se", "Se", "Se", "Cd", "Cd", "Cd", "Te", "Te", "Te", "Cd", "Cd", "Cd", "Se", "Se", "Se", "Cd", "Cd", "Cd", "Te", "Te", "Te", "Cd", "Cd", "Cd", "Se", "Se", "Se", "Cd", "Cd", "Cd", "Te", "Te", "Te", "Cd", "Cd", "Cd", "Se", "Se", "Se", "Cd", "Cd", "Cd", "Te", "Te", "Te", "Cd", "Cd", "Cd", "Se", "Se", "Se", "Cd", "Cd", "Cd", "Te", "Te", "Te", "Si", "Si", "Si", "Si", "Si", "Co", "Co", "Co", "Co", "Co", "Si", "Si", "Si", "Si", "Si", "Si", "Si", "Si", "Si", "Si", "Co", "Co", "Co", "Co", "Co", "Si", "Si", "Si", "Si", "Si", "Si", "Si", "Si", "Si", "Si", "Co", "Co", "Co", "Co", "Co", "Si", "Si", "Si", "Si", "Si", "Si", "Si", "Si", "Si", "Si", "Co", "Co", "Co", "Co", "Co"], "cartesian_positions_angstrom": [[-2.355, 4.61, -18.53], [1.232, 5.507, -18.492], [0.329, 1.89, -18.486], [-5.071, 7.293, -18.465], [-5.963, 3.708, -18.45], [-0.237, 3.974, -17.017], [-3.883, 3.113, -17.0], [3.3, 4.85, -16.987], [-6.612, 5.762, -16.965], [-2.989, 6.733, -16.964], [-2.314, 4.611, -16.255], [1.222, 5.528, -16.145], [0.296, 1.889, -16.12], [-5.073, 7.262, -16.085], [-5.929, 3.699, -16.056], [-1.759, 2.532, -15.674], [-0.842, 6.112, -15.665], [-4.375, 5.206, -15.532], [1.833, 3.384, -15.514], [-8.115, 4.323, -15.477], [-2.701, 4.536, -13.879], [1.487, 4.95, -13.802], [-6.51, 4.217, -13.773], [-5.345, 7.03, -13.504], [-0.17, 1.994, -13.504], [-1.993, 6.588, -12.019], [-4.007, 2.241, -10.939], [0.534, 2.264, -10.922], [-4.529, 6.752, -10.906], [-0.065, 4.534, -9.326], [-0.115, 0.109, -9.308], [-4.604, 4.343, -9.243], [-6.824, 4.493, -7.793], [2.214, 4.498, -7.78], [-2.278, 4.512, -7.813], [-2.25, 6.751, -6.324], [-6.75, 6.751, -6.324], [-2.25, 2.25, -6.324], [0.0, 6.751, -4.631], [-4.5, 6.751, -4.631], [0.0, 2.25, -4.631], [-4.5, 4.501, -2.94], [0.0, 0.0, -2.94], [0.0, 4.501, -2.94], [-6.75, 4.501, -1.47], [2.25, 4.501, -1.47], [-2.25, 4.501, -1.47], [-2.25, 6.751, 0.0], [-6.75, 6.751, 0.0], [-2.25, 2.25, 0.0], [0.0, 6.751, 1.693], [-4.5, 6.751, 1.693], [0.0, 2.25, 1.693], [-4.5, 4.501, 3.384], [0.0, 0.0, 3.384], [0.0, 4.501, 3.384], [-6.75, 4.501, 4.854], [2.25, 4.501, 4.854], [-2.25, 4.501, 4.854], [-2.25, 6.751, 6.324], [-6.75, 6.751, 6.324], [-2.25, 2.25, 6.324], [-0.007, 6.706, 8.04], [-4.497, 6.876, 8.016], [0.006, 2.26, 8.004], [-4.386, 4.564, 9.554], [4.374, 4.623, 9.805], [0.114, 4.466, 9.784], [-2.233, 4.234, 11.056], [-6.755, 4.661, 11.177], [2.294, 4.037, 11.275], [-2.208, 6.662, 11.697], [2.519, 4.683, 13.741], [-7.08, 5.285, 13.735], [-0.508, 3.011, 13.809], [-4.213, 6.484, 13.835], [-4.541, 2.463, 13.972], [-4.283, 8.209, 15.765], [1.187, 2.74, 15.774], [-1.525, 5.472, 15.839], [-5.156, 4.5, 15.862], [-2.463, 1.85, 15.918], [-3.626, 6.034, 16.305], [-0.955, 3.382, 16.342], [-7.214, 5.146, 16.362], [2.654, 4.286, 16.389], [-4.532, 2.458, 16.544], [-5.707, 6.693, 17.224], [-0.301, 1.294, 17.234], [-2.166, 7.564, 17.237], [0.57, 4.839, 17.257], [-3.016, 3.993, 17.248], [-3.64, 6.054, 18.708], [-0.941, 3.36, 18.724], [-7.235, 5.158, 18.732], [2.665, 4.261, 18.742], [-4.539, 2.457, 18.795], [0.578, 4.856, 19.523], [-0.318, 1.287, 19.498], [-2.146, 7.574, 19.508], [-3.013, 3.989, 19.509], [-5.71, 6.673, 19.49], [-4.21, 8.208, 20.309], [-5.105, 4.591, 20.302], [-2.404, 1.894, 20.302], [1.214, 2.787, 20.309], [-1.499, 5.5, 20.318], [0.59, 4.877, 21.826], [-0.312, 1.285, 21.813], [-2.115, 7.587, 21.82], [-3.01, 3.985, 21.822], [-5.706, 6.682, 21.81], [-1.495, 5.505, 22.604], [-2.395, 1.898, 22.596], [-4.197, 8.207, 22.599], [-5.092, 4.605, 22.599], [1.216, 2.79, 22.597], [2.725, 4.32, 23.383], [-7.17, 5.216, 23.391], [-4.472, 2.524, 23.38], [-0.868, 3.418, 23.37], [-3.573, 6.128, 23.389], [-1.482, 5.511, 24.892], [-2.382, 1.907, 24.893], [-4.194, 8.214, 24.892], [-5.08, 4.619, 24.9], [1.225, 2.792, 24.889], [-3.566, 6.151, 25.705], [-4.474, 2.532, 25.69], [2.726, 4.316, 25.694], [-7.167, 5.215, 25.711], [-0.848, 3.418, 25.668]]}, "structure_relaxed_in_r2scan": {"lattice_angstrom": [[4.5, 4.501, 0.0], [-9.0, 4.501, 0.0], [-0.631, -0.565, 44.96]], "species": ["Si", "Si", "Si", "Si", "Si", "Si", "Si", "Si", "Si", "Si", "Co", "Co", "Co", "Co", "Co", "Si", "Si", "Si", "Si", "Si", "Se", "Se", "Se", "Cd", "Cd", "Cd", "Te", "Te", "Te", "Cd", "Cd", "Cd", "Se", "Se", "Se", "Cd", "Cd", "Cd", "Te", "Te", "Te", "Cd", "Cd", "Cd", "Se", "Se", "Se", "Cd", "Cd", "Cd", "Te", "Te", "Te", "Cd", "Cd", "Cd", "Se", "Se", "Se", "Cd", "Cd", "Cd", "Te", "Te", "Te", "Cd", "Cd", "Cd", "Se", "Se", "Se", "Cd", "Cd", "Cd", "Te", "Te", "Te", "Si", "Si", "Si", "Si", "Si", "Co", "Co", "Co", "Co", "Co", "Si", "Si", "Si", "Si", "Si", "Si", "Si", "Si", "Si", "Si", "Co", "Co", "Co", "Co", "Co", "Si", "Si", "Si", "Si", "Si", "Si", "Si", "Si", "Si", "Si", "Co", "Co", "Co", "Co", "Co", "Si", "Si", "Si", "Si", "Si", "Si", "Si", "Si", "Si", "Si", "Co", "Co", "Co", "Co", "Co"], "cartesian_positions_angstrom": [[-2.339, 4.614, -18.523], [1.248, 5.502, -18.481], [0.345, 1.889, -18.475], [-5.05, 7.296, -18.446], [-5.955, 3.713, -18.443], [-0.243, 3.969, -17.048], [-3.881, 3.121, -17.018], [3.298, 4.844, -17.006], [-6.614, 5.768, -16.992], [-2.996, 6.727, -16.994], [-2.296, 4.623, -16.248], [1.214, 5.534, -16.141], [0.298, 1.886, -16.147], [-5.075, 7.266, -16.108], [-5.928, 3.708, -16.063], [-1.758, 2.539, -15.667], [-0.839, 6.131, -15.664], [-4.368, 5.215, -15.513], [1.83, 3.378, -15.51], [-8.113, 4.321, -15.479], [-2.733, 4.548, -13.852], [1.436, 4.902, -13.786], [-6.554, 4.212, -13.752], [-5.366, 7.025, -13.501], [-0.246, 2.019, -13.504], [-1.976, 6.574, -11.998], [-3.996, 2.253, -10.921], [0.521, 2.266, -10.926], [-4.511, 6.732, -10.893], [-0.058, 4.538, -9.308], [-0.107, 0.098, -9.3], [-4.604, 4.338, -9.202], [-6.828, 4.493, -7.783], [2.218, 4.494, -7.778], [-2.274, 4.514, -7.805], [-2.25, 6.751, -6.324], [-6.75, 6.751, -6.324], [-2.25, 2.25, -6.324], [0.0, 6.751, -4.631], [-4.5, 6.751, -4.631], [0.0, 2.25, -4.631], [-4.5, 4.501, -2.94], [0.0, 0.0, -2.94], [0.0, 4.501, -2.94], [-6.75, 4.501, -1.47], [2.25, 4.501, -1.47], [-2.25, 4.501, -1.47], [-2.25, 6.751, 0.0], [-6.75, 6.751, 0.0], [-2.25, 2.25, 0.0], [0.0, 6.751, 1.693], [-4.5, 6.751, 1.693], [0.0, 2.25, 1.693], [-4.5, 4.501, 3.384], [0.0, 0.0, 3.384], [0.0, 4.501, 3.384], [-6.75, 4.501, 4.854], [2.25, 4.501, 4.854], [-2.25, 4.501, 4.854], [-2.25, 6.751, 6.324], [-6.75, 6.751, 6.324], [-2.25, 2.25, 6.324], [-0.006, 6.708, 8.04], [-4.498, 6.874, 8.012], [0.008, 2.265, 8.008], [-4.375, 4.567, 9.548], [4.385, 4.619, 9.804], [0.116, 4.469, 9.789], [-2.232, 4.232, 11.052], [-6.746, 4.66, 11.168], [2.3, 4.021, 11.266], [-2.18, 6.664, 11.685], [2.515, 4.706, 13.738], [-7.078, 5.286, 13.74], [-0.468, 3.014, 13.799], [-4.194, 6.464, 13.826], [-4.542, 2.414, 13.935], [-4.268, 8.199, 15.756], [1.209, 2.74, 15.776], [-1.503, 5.488, 15.803], [-5.158, 4.513, 15.842], [-2.439, 1.845, 15.901], [-3.608, 6.04, 16.31], [-0.932, 3.392, 16.341], [-7.213, 5.148, 16.387], [2.671, 4.281, 16.404], [-4.502, 2.476, 16.518], [-5.694, 6.689, 17.238], [-0.288, 1.297, 17.253], [-2.135, 7.566, 17.262], [0.593, 4.86, 17.28], [-2.984, 4.004, 17.259], [-3.64, 6.068, 18.696], [-0.926, 3.359, 18.712], [-7.238, 5.156, 18.715], [2.664, 4.258, 18.72], [-4.535, 2.462, 18.779], [0.589, 4.865, 19.538], [-0.306, 1.274, 19.509], [-2.123, 7.573, 19.53], [-2.996, 3.997, 19.511], [-5.708, 6.675, 19.499], [-4.188, 8.197, 20.308], [-5.086, 4.589, 20.303], [-2.385, 1.895, 20.299], [1.228, 2.781, 20.303], [-1.481, 5.496, 20.318], [0.569, 4.878, 21.829], [-0.337, 1.283, 21.812], [-2.133, 7.585, 21.825], [-3.029, 3.979, 21.817], [-5.723, 6.68, 21.811], [-1.506, 5.499, 22.611], [-2.409, 1.901, 22.603], [-4.209, 8.208, 22.606], [-5.098, 4.597, 22.605], [1.205, 2.788, 22.596], [2.717, 4.316, 23.388], [-7.174, 5.212, 23.396], [-4.478, 2.521, 23.389], [-0.873, 3.412, 23.37], [-3.582, 6.123, 23.395], [-1.529, 5.51, 24.905], [-2.432, 1.903, 24.904], [-4.238, 8.215, 24.902], [-5.127, 4.619, 24.911], [1.174, 2.794, 24.894], [-3.603, 6.147, 25.695], [-4.515, 2.523, 25.694], [2.692, 4.305, 25.694], [-7.206, 5.223, 25.706], [-0.893, 3.414, 25.659]]}}], "notes_on_the_results": {"notes": ["in cell 1 the two interfaces together are rich in the semiconductor's anions, as the search could choose among a face's endings and add atoms; a real contact with fewer to draw on could have another barrier", "the search could add or remove atoms at the chemical potentials given, as if from a reservoir, and the interface energy includes what that gained; had the two crystals been their only source, with pure elements left over or the alloy's proportions shifted, the same cells would give 1.51 J/m², or less if those elements reacted in turn", "along (001) this ordered alloy is a stack of pure planes, and the search tried only three of each face's four endings, so which parent compound's layer meets the contact, and a surplus of up to a plane, may come from that limit or from only a slight preference"]}, "run_times": ["structure search with the learned potential PET-MAD (132 atoms): 740 s on 16 vCPUs (AMD EPYC).", "r²SCAN relaxation in our DFT code (132 atoms): 183 s on 16 vCPUs (AMD EPYC).", "r²SCAN single point in our DFT code (132 atoms): 1,116 s on 16 vCPUs (AMD EPYC)."]}